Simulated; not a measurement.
{"formula": "K2SrNp2O7", "space_group": "I4/mmm", "property": "effective masses", "method": {"name": "r²SCAN without spin–orbit coupling or phonons, as the bare bands' conductivity masses, averaged over each edge's carriers at 300 K", "program": "The DFT code and BoltzTraP2 26.3.1", "known_error": "We have no test on magnets or on f bands, whose masses depend strongly on the functional."}, "notes": ["A carrier's mass is the harmonic mean over directions.", "The distance to the next band is the least at one k-point, among the states within 0.1 eV of the edge.", "The moments are held in their order, which a real crystal may have lost at 300 K. Another order, even of nearly the same energy, can halve or double a heavy mass.", "Values are capped at 50 mₑ. A heavier mass is only rough, and the interpolation's noise can make it far too light.", "In reality an actinide's 5f bands are much changed by spin–orbit coupling and by correlation, which are left out, so the figures for any edge that is made of them are only a rough guide.", "Coordinates of k are in the reciprocal axes of the conventional cell.", "The remaining notes are on the crystal's structure and ground state.", "A partly filled 5f shell has several states in r²SCAN, and a calculation can end in one that is up to 0.1 eV per atom above the lowest, with another gap and another ranking of the magnetic orders.", "The ground state's moments on neptunium are the spins alone, without the orbital moments that spin–orbit coupling brings. The real moments on neptunium, and their order, may be quite different, or they may vanish.", "r²SCAN puts the filled 5f levels of neptunium too high and the empty ones too low, so the real gap may be much wider than r²SCAN's, as it was by 1.5 to 2 eV in our tests of three dioxides.", "With spin–orbit coupling a gap in r²SCAN is usually too narrow, so it needn't be nearer the real one than the gap without.", "r²SCAN can choose the wrong magnetic order, or give one to a crystal that really has none."], "caution": "Some of these results are doubtful; see the notes after them.", "values": {"electron_mass_mₑ": 2.4, "electron_masses_by_direction_mₑ": {"in the ab plane": 1.6, "along c": "over 50"}, "electron_density_of_states_mass_mₑ": 5.4, "effective_density_of_conduction_states_at_300_K_per_cm3": 3.1e+20, "conduction_bottom_at": "zone-boundary point k = (0.5, 0.5, 0)", "distance_to_the_next_conduction_band_of_its_spin_eV": 0.0, "hole_mass_mₑ": 2.9, "hole_masses_by_direction_mₑ": {"in the ab plane": 1.9, "along c": "over 50"}, "hole_density_of_states_mass_mₑ": 3.6, "effective_density_of_valence_states_at_300_K_per_cm3": 1.7e+20, "valence_top_at": "Γ", "distance_to_the_next_valence_band_of_its_spin_eV": 0.83}, "structure": {"cell": {"a": 4.323, "c": 21.756}, "sites": [["K", "4e", 0, 0, 0.1911], ["Sr", "2a", 0, 0, 0], ["Np", "4e", 0, 0, 0.4026], ["O", "2b", 0, 0, 0.5], ["O", "4e", 0, 0, 0.3126], ["O", "8g", 0, 0.5, 0.0853]], "relaxed_in": "r²SCAN", "starting_structure": "a calculated one from the Alexandria database"}, "ground_state": {"method": "r²SCAN", "program": "dft", "energy_above_hull_meV_per_atom": 60, "magnetic_order": "antiferromagnetic"}, "notes_on_the_results": {"notes": ["Spin–orbit coupling, which is left out, takes much of r²SCAN's gap, so the real masses may be far from these, and even several times lighter.", "Electrons, whose edge lies at the zone-boundary point k = (0.5, 0.5, 0): 1.59 mₑ in the ab plane and over 17000 along c, with a harmonic mean of 2.39. Their density-of-states mass, with all bands and valleys, is 5.36 mₑ. Two bands of one spin meet at the edge, to within 5 meV.", "Holes, whose edge lies at Γ: 1.94 mₑ in the ab plane and over 100000 along c, with a harmonic mean of 2.90. Their density-of-states mass, with all bands and valleys, is 3.65 mₑ. At the edge's own wavevector, the next band of its spin lies 0.94 eV lower. Among the states within 0.1 eV of the edge, that vertical distance falls to about 0.83 eV.", "HSE06 puts the valence top at zone-boundary point k = (0, 0, 1), so the holes' masses may differ from these.", "The gap of these bands, 0.13 eV, is well under HSE06's, 2.40, so their edges may be other states than the real ones, or have other shapes."]}, "run_times": {"this_property": ["r²SCAN single point with band energies, 5 runs (12 atoms, 243 k-points, spin-polarised): from 38 s (bands at 35 k-points) to 96 s (bands at 320 k-points) on 16 vCPUs, summing to 4.6 min.", "r²SCAN single point with band energies (12 atoms, 243 k-points, bands at 1 k-point, spin-polarised): 2.1 min on 4 vCPUs (Intel Xeon).", "BoltzTraP2, band interpolation and Boltzmann transport (12 atoms, 6 bands, 263 irreducible k-points): 4 s on 4 vCPUs (AMD EPYC).", "Together these used 83 vCPU-minutes."]}}